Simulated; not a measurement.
{"formula": "GdB6", "space_group": "Pm-3m", "property": "the elastic constants, and the bulk, shear and Young's moduli", "method": {"name": "small strains, starting from the crystal as relaxed in revPBE", "program": "our DFT code", "run_in": "revPBE", "as_run": ["Our DFT code strained the relaxed crystal, in revPBE."], "in_general": "The cell is strained slightly along each independent direction, its atoms are relaxed, and the elastic constants are read from the stresses, in the ground state's own method and magnetic order. The moduli are Hill's means for a dense polycrystal at 0 K. They say how a perfect crystal gives at first, and nothing of when it yields or breaks. Our DFT code, VASP or ABINIT gives the forces and stresses, and our own scripts fit the constants to them. Outside our DFT code they also relax the atoms, and they correct VASP's stress for its cutoff."}, "notes": ["Our DFT code strained the relaxed crystal, in revPBE."], "caution": "Some of these results are doubtful; see the notes after them.", "structure": {"cell": {"a": 4.135}, "sites": [["Gd", "1a", 0, 0, 0], ["B", "6f", 0.1992, 0.5, 0.5]], "relaxed_in": "revPBE", "starting_structure": "a measured one from the Crystallography Open Database"}, "values": {"bulk_modulus_in_GPa": 163, "shear_modulus_in_GPa": 94, "Young's_modulus_in_GPa": 236}, "notes_on_the_results": {"notes": ["Elastic constants in GPa (atoms relaxed under strains of about 2%, averaged over magnetic domains): C₁₁ = 448, C₁₂ = 19.8, C₄₄ = 49.8.", "A polycrystal, by Hill's mean: bulk modulus 163 GPa, shear modulus 93.7 GPa, Young's modulus 236 GPa, Poisson's ratio 0.26. The crystal is so anisotropic that the mean is only a rough guide, since Reuss's and Voigt's bounds put the shear modulus between 71.9 and 116 GPa."]}, "run_times": {"this_calculation": ["Our DFT code, revPBE relaxation in a fixed cell for the elastic constants, 5 runs (14 atoms, 2,304 k-points, spin-polarised): from 63 s (3 steps) to 4.7 min (5 steps) on 16 vCPUs (Intel Xeon), summing to 16 min."]}}